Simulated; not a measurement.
{"formula": "Ca4NpN5", "space_group": "I4/m", "property": "relaxed structure and formation energy", "method": {"name": "r²SCAN", "program": "dft", "known_error": "On compounds of Pa to Cm in our tests, with or without rVV10, it missed over 50 measured formation enthalpies by 0.07 to 0.08 eV per atom and 147 volumes by 2.2% on average."}, "notes": ["A learned potential took the relaxation's first steps, and DFT finished it. No distortion of lower symmetry was looked for, except any that an order of spins or orbitals brings, so the crystal may be unstable against one.", "The values with spin–orbit coupling rest on a further run, with no atom moved. All the others leave it out. With Pa to Cm we haven't tested the coupling's effect on the formation energy against measurement, and it can differ much between functionals and between programs.", "The hull is built from a list of measured and predicted phases of these elements, in the same method. Most of those were relaxed by a learned potential and then loosely by DFT, which in a few left the potential's cell as it was.", "In our tests the cohesive energies of Th to Cm missed by up to 1 eV per atom.", "A label such as N1 counts that element's sites, in the structure's order.", "The formation energy is relative to fcc Ca, α-Np and N₂ molecules.", "Our list of phases has no other structure of this formula, so none was compared.", "Neptunium has no stable isotope, so this crystal is radioactive.", "The gap in r²SCAN is typically 20 to 30% too narrow, by our tests.", "With spin–orbit coupling a gap in r²SCAN is usually too narrow, so it needn't be nearer the real one than the gap without."], "values": {"formation_energy_eV_per_atom": -1.324, "energy_above_hull_meV_per_atom": 0, "cohesive_energy_eV_per_atom": 4.99, "band_gap_eV": 1.14, "gap_is_direct": false, "least_direct_gap_eV": 1.18, "density_g_per_cm3": 5.34, "volume_Å3_per_atom": 14.55, "magnetic_order": "none", "formation_energy_with_spin_orbit_eV_per_atom": -1.352, "band_gap_with_spin_orbit_eV": 0.84, "least_direct_gap_with_spin_orbit_eV": 0.96, "dimensions_of_bonding": 3, "is_polar": false, "nearest_neighbours_Å": {"Np–N": 2.06, "Ca–N": 2.42}, "neighbours": {"Ca": "6 N (5 at 2.42 to 2.49 and 1 at 2.83 Å) [CaN₆ octahedron, uneven bonds, angles 73 to 100°]", "Np": "6 N (4 at 2.06 and 2 at 2.45 Å) [NpN₆ octahedron, uneven bonds]", "N1": "4 Ca at 2.42 Å and 2 Np at 2.45 Å", "N2": "1 Np at 2.06 Å and 5 Ca (4 at 2.44 to 2.49 and 1 at 2.83 Å)"}, "shortest_distances_of_other_pairs_Å": {"Ca–Ca": 3.42, "Ca–Np": 3.44}, "lowest_mixture_of_other_formulas": [{"formula": "Ca3NpN4", "space_group": "P2/c", "share_of_atoms": 0.8, "formation_energy_eV_per_atom": -1.419, "structure_is_from": "Alexandria"}, {"formula": "CaN", "space_group": "C2/m", "share_of_atoms": 0.2, "formation_energy_eV_per_atom": -0.856, "structure_is_by_analogy": true}], "energy_above_that_mixture_meV_per_atom": -18}, "structure": {"cell": {"a": 7.703, "c": 4.903}, "sites": [["Ca", "8h", 0.2029, 0.3982, 0], ["Np", "2a", 0, 0, 0], ["N", "2b", 0, 0, 0.5], ["N", "8h", 0.0797, 0.7445, 0]], "relaxed_in": "r²SCAN", "before_relaxation": {"source": "a calculated one from the Alexandria database", "space_group": "I4/m", "cell": {"a": 7.777, "c": 4.903}, "sites": [["Ca", "8h", 0.2027, 0.3974, 0], ["Np", "2a", 0, 0, 0], ["N", "2b", 0, 0, 0.5], ["N", "8h", 0.0795, 0.7447, 0]]}}, "notes_on_the_results": {"notes": ["Through its 6 N, Ca shares edges with 9 Ca and 3 Np, and corners with 5 Ca (Ca–N–Ca 163 to 180°) and 1 Np. Through its 6 N, Np shares edges with 12 Ca, and corners with 4 Ca and 2 Np (Np–N–Np 180°).", "The relaxed crystal is itself among the listed phases, one from Alexandria.", "No moments survive from a start with parallel spins.", "The band gap is indirect, from a point near k = (0.64, 0.27, 0) to the zone-boundary point k = (1, 0, 0). The least direct gap lies at a point near k = (0.68, 0.23, 0). Here k is in the reciprocal axes of the conventional cell."]}, "run_times": {"relaxation_and_ground_state": ["The learned potential PET-OMat, first guess at the structure, which DFT may not use (10 atoms): 9 s on 4 vCPUs (AMD EPYC).", "r²SCAN single point, 3 runs (10 atoms): from 14 s (45 k-points) to 52 s (81 k-points, spin-polarised) on 4 vCPUs (Intel Xeon), summing to 87 s.", "r²SCAN single point (10 atoms, 81 k-points, spin-polarised): 24 s on 16 vCPUs (Intel Xeon).", "r²SCAN relaxation (10 atoms, 81 k-points, 6 steps): 37 s on 4 vCPUs (Intel Xeon).", "r²SCAN single point with band energies, 3 runs (10 atoms, 81 k-points): from 22 s (bands at 20 k-points) to 31 s (bands at 62 k-points) on 4 vCPUs (Intel Xeon), summing to 78 s.", "r²SCAN+SOC single point with band energies (10 atoms, 45 k-points, bands at 11 k-points): 75 s on 4 vCPUs (Intel Xeon).", "r²SCAN+SOC single point with band energies (10 atoms, 45 k-points, with a search for the band edges over many further k-points): 38 s on 16 vCPUs (AMD EPYC).", "Together these used 36 vCPU-minutes."]}}